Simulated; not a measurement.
{"molecule": "AlCp", "what": "The cross section and rate for the ionisation of (cyclopentadienyl)aluminium by electrons, with its polarisability, in the gas", "formula": "C5H5Al", "ligands": {"Cp": "cyclopentadienyl"}, "about": "Each species is calculated as one molecule in vacuum, in its lowest form found. Molecules are chosen to fill series, and some have never been made.", "series": ["The ions of MCp, in the gas", "The ions of AlX, in the gas", "The ions of AlCpHₙ, in the gas", "The ions of AlCpMeₙ, in the gas", "The ions of AlCpClₙ, in the gas"], "method": {"structure": "The lowest form found of the neutral, a singlet, from starts that the learned potential OrbMol-v2 proposed. It was relaxed in ωB97X-D3(BJ), in PySCF.", "cross_section": "The binary-encounter-Bethe (BEB) model of Kim and Rudd (Phys. Rev. A 50, 3954), a formula with no fitted constant, on the binding and kinetic energies of Hartree–Fock orbitals from PySCF 2.15.1. Those are in def2-TZVP. The level with the largest share (96%) of the orbital that ωB97X-D3(BJ)'s ion lacks is moved to ωB97M-V's vertical ionisation energy, as is any that lies above that, and the others keep Hartree–Fock's energies, which are often too deep. The rates depend strongly on those levels, so they're rougher than the peak. It's the total over all the ions that a collision gives, but leaves out excitation followed by autoionisation. Orbitals of like energies are listed together. Atoms beyond Ne have that basis uncontracted, and SBKJC core potentials, after Huo and Kim (Chem. Phys. Lett. 319, 576). Ionisation from those cores is left out.", "on_G₀W₀'s_levels": "The same sum, on ωB97X-D3(BJ)'s orbitals in that basis, with their binding energies from PySCF's G₀W₀ (density-fitted, by analytic continuation), and with no level moved. Each estimates a band of the photoelectron spectrum, without spin–orbit coupling, though beyond about 20 eV a real band often breaks up into satellites. Levels that DFT puts deeper than 40 eV only keep DFT's energies, and are marked so. A level's make-up is Löwdin's, in the free atoms' orbitals.", "dipole_and_polarisability": "ωB97M-V without its VV10 term, in PySCF, with all electrons in x2c-TZVPPall and diffuse functions. The polarisability is the electronic part alone, from the dipole in small static fields."}, "checks_against_measurements": ["On 13 measured peak cross sections of main-group molecules (etchants, CO2 and halides of Si, Ga, Ge and Sn), BEB on Hartree–Fock's levels is off by a mean of 1.54 Å² (20.6%), and it misses the limits that were set beforehand (20% in values, 50% in their differences, and 85% of those with the right sign). Its mean signed error is -9.8%, and its largest is 3.71 Å². Its differences between related molecules are 38% off, and 10 of the 11 that are clearly not zero have the right sign. On those 13, BEB on G₀W₀'s levels is off by 22.7%, and misses the limits too. On 7 more (alcohols, oxides of nitrogen and C2H2), which are too few to judge, the two are off by 12.5% and 20.6%, or 16.1% and 19.5% with a rough value for SiMe4.", "The rates, and the cross sections away from the peak, aren't checked.", "On 240 measured photoelectron bands up to 20 eV, of 50 small closed-shell molecules with no metal (matched in order), G₀W₀ is off by a mean of 0.24 eV (1.6%) and at most 1.0 eV, which passes the limit of 3% that was set beforehand. On 58 measured first bands of closed shells, many with heavy atoms, G₀W₀ is off by a mean of 0.15 eV (1.3%) and at most 0.5 eV, which passes the limit of 3% that was set beforehand. Radicals' aren't checked.", "On 16 measured polarisabilities (of hydrides, halides, three metallocenes and OsO4), ωB97M-V is off by a mean of 0.31 Å³ (3.6%), which passes the limit of 6% that was set beforehand, as do its trends. It had no case like this one, so this counts as unchecked."], "vertical_ionisation_energy_eV": {"ωB97M-V": 8.07, "PBE0-D3(BJ)": 7.89, "r²SCAN-D4": 7.74, "B2GP-PLYP-D3(BJ)": 7.92, "CCSD(T)": 8.01}, "Hartree–Fock_orbitals_[binding_eV,kinetic_eV,electrons]": [[7.6, 10.0, 2, "moved to the ionisation energy"], [9.4, 26.6, 4], [14.7, 37.0, 4], [15.4, 34.6, 4], [16.1, 20.5, 2], [19.7, 26.1, 2], [20.5, 35.9, 4], [26.6, 41.3, 4], [32.6, 37.3, 2], [306.0, 435.9, 10]], "BEB_cross_section_Å²": {"10 eV": 0.97, "12 eV": 2.38, "15 eV": 4.11, "20 eV": 7.01, "30 eV": 11.0, "50 eV": 13.8, "70 eV": 14.1, "100 eV": 13.4, "200 eV": 10.2, "500 eV": 5.85, "1000 eV": 3.51}, "its_peak": {"eV": 64, "Å²": 14.2}, "BEB_rate_coefficient_for_Maxwellian_electrons_m³_per_s": {"kT = 2 eV": {"value": 1.1e-15, "with_the_methods'_highest_and_lowest_ionisation_energies": [1.1e-15, 1.3e-15]}, "kT = 3 eV": {"value": 6.3e-15, "with_the_methods'_highest_and_lowest_ionisation_energies": [6.3e-15, 7.1e-15]}, "kT = 5 eV": {"value": 3e-14, "with_the_methods'_highest_and_lowest_ionisation_energies": [3e-14, 3.2e-14]}, "kT = 10 eV": {"value": 1.2e-13, "with_the_methods'_highest_and_lowest_ionisation_energies": [1.2e-13, 1.3e-13]}}, "on_G₀W₀'s_levels": {"G₀W₀_levels_[binding_eV,kinetic_eV,electrons,make-up]": [[8.1, 11.0, 2, "74% Al 3s"], [9.4, 28.3, 4, "90% C 2p"], [13.4, 37.5, 4, "78% C 2p"], [14.1, 35.5, 4, "71% C 2p, 26% H 1s"], [14.5, 21.1, 2, "83% C 2p"], [17.9, 26.4, 2, "57% C 2p, 29% H 1s"], [18.3, 36.7, 4, "49% C 2p, 25% C 2s"], [22.8, 42.0, 4, "55% C 2s, 30% C 2p"], [27.4, 37.7, 2, "61% C 2s, 25% C 2p"], [279.9, 435.4, 10, "99% C 1s", "DFT's"]], "BEB_cross_section_Å²": {"10 eV": 0.966, "12 eV": 2.34, "15 eV": 4.32, "20 eV": 7.71, "30 eV": 12.2, "50 eV": 15.3, "70 eV": 15.5, "100 eV": 14.6, "200 eV": 11.2, "500 eV": 6.36, "1000 eV": 3.81}, "its_peak": {"eV": 64, "Å²": 15.6}, "BEB_rate_coefficient_for_Maxwellian_electrons_m³_per_s": {"kT = 2 eV": 1.1e-15, "kT = 3 eV": 6.6e-15, "kT = 5 eV": 3.2e-14, "kT = 10 eV": 1.3e-13}, "agreement": "Its first level, at 8.05 eV, is within 1% of ωB97M-V's vertical ionisation energy. Its peak is 10% above that on Hartree–Fock's levels, and its rate at kT = 3 eV is 4% above theirs."}, "in_ωB97M-V": {"dipole_moment_D": 0.86, "mean_polarisability_Å³": 13.5}, "atoms_in_ωB97X-D3(BJ)_Å": "Al 0.000 0.000 0.000; C -1.728 0.529 1.476; C -1.678 1.544 0.493; C -0.436 2.209 0.614; C 0.282 1.604 1.671; C -0.517 0.566 2.204; H -2.542 -0.165 1.631; H -2.447 1.762 -0.235; H -0.089 3.023 -0.005; H 1.274 1.875 2.002; H -0.242 -0.095 3.014", "run_times": ["ωB97X-D3(BJ) relaxations of a neutral species, with its vibrations, and its single points in four functionals and with spin–orbit coupling, and its ions at that structure, its Hartree–Fock orbitals and its dipole in small fields, in PySCF (11 atoms): 803 s on 4 vCPUs (Intel Xeon).", "ωB97X-D3(BJ) single points of a neutral and its cation, with the neutral's Hartree–Fock orbitals and G0W0 levels, in PySCF (11 atoms): 119 s on 4 vCPUs (Intel Xeon)."]}